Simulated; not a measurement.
{"formula": "Sm(HCO2)3", "space_group": "R3m", "property": "refractive index and optical absorption", "method": {"name": "r²SCAN by independent particles, moved to HSE06's gap, without excitons, local fields, phonons or spin–orbit coupling", "program": "our DFT code"}, "notes": ["The 4f electrons of Sm are held in the core, so every transition from or to them is missing, and the real crystal can absorb light below these onsets.", "Coordinates of k are in the reciprocal axes of the conventional cell.", "The remaining notes are on the crystal's structure and ground state.", "Sm is calculated as trivalent, with its 4f electrons held in the core, so their moment and levels are left out. Its PAW file is pslibrary's, regenerated with an added f projector that was set by agreement with VASP.", "Sm's empty 4f level may really lie below the conduction band, and narrow the gap.", "The gap in r²SCAN is usually too narrow, unless a real 4f level lies inside it."], "structure": {"cell": {"a": 10.493, "c": 4.029}, "sites": [["Sm", "3a", 0, 0, 0], ["H", "9b", 0.1614, 0.8386, 0.469], ["C", "9b", 0.18, 0.82, 0.2101], ["O", "9b", 0.1329, 0.8671, 0.9834], ["O", "9b", 0.2489, 0.7511, 0.162]], "relaxed_in": "r²SCAN", "starting_structure": "a measured one from the Crystallography Open Database"}, "values": {"refractive_index_at_long_wavelengths": 1.7, "electronic_permittivity": 2.9, "refractive_index_at_589_nm": 1.72, "refractive_index_at_589_nm_by_polarisation": {"across c": 1.73, "along c": 1.71}, "birefringence_at_long_wavelengths": 0.018, "birefringence_at_589_nm": 0.022, "abbe_number": 54, "onset_of_direct_absorption_at_1_per_μm_eV": 6.18, "onset_above_band_gap_eV": 0.21, "onset_of_direct_absorption_at_10_per_μm_eV": 7.04, "direct_absorption_at_589_nm_per_μm": 0, "efficiency_of_an_ideal_solar_cell_0.5_μm_thick_by_direct_absorption_percent": 0.0}, "ground_state": {"method": "r²SCAN", "program": "our DFT code", "energy_above_hull_meV_per_atom": 125, "magnetic_order_without_4f_moments": "none"}, "notes_on_the_results": {"notes": ["Every transition is moved up by 1.31 eV, which makes the least direct gap 5.97 eV, as in HSE06. That is also its band gap.", "The transition across r²SCAN's least direct gap, at the zone-boundary point k = (0, 1, 0.5), is weak: its Kane energy 2|p|²/m is 0.19 eV, as a mean over polarisations (0.16 across c and 0.25 along c). Several states lie at each end, and the Kane energy is summed over those at one end. The first transition at that point whose mean Kane energy is 1 eV or more lies 1.00 eV higher.", "Some polarisation reaches 1 per μm at 6.04 eV, and at 6.30 eV all of them do, a spread of 0.26 eV. By axis, it is first reached at 6.30 eV across c and 6.04 eV along c.", "Up to 13 eV, the mean ε₂, smoothed, has peaks of 3.8 at 7.8 eV, 2.5 at 9.0 eV and 3.2 at 10.3 eV.", "The onsets share the error of HSE06's gap. In our tests on crystals other than halides to which it gave 4 to 6 eV, HSE06 missed 14 measured band gaps by 0.4 eV on average, nearly always too narrow, and 28 edges of absorption by as much, either way."], "on_the_method": {"known_error": "We have no test with 4f electrons held in the core, and in our tests on 54 other crystals with direct gaps over 1.2 eV, it missed the refractive index measured below the gap by 3% on average."}}, "run_times": {"this_property": ["Our DFT code, HSE06 single point with band energies (13 atoms, 45 k-points, bands at 2 k-points): 22 s on 16 vCPUs (AMD EPYC).", "Our DFT code, r²SCAN single point with independent-particle optics, 2 runs (13 atoms, 135 k-points): 13 s (1 k-point for the optics, 27 empty bands) and 2.5 min (37 empty bands) on 4 vCPUs (AMD EPYC).", "Together these used 17 vCPU-minutes."]}}